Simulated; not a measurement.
{"formula": "TbCuS2", "space_group": "P2_1/c", "property": "infrared spectrum", "method": {"name": "r²SCAN, from the harmonic vibrations at Γ and the Born charges", "program": "our DFT code", "known_error": "In our tests of r²SCAN on 200 measured infrared and Raman lines of 41 crystals, half of the frequencies were within 1.6% and nine in ten within 7%, soft ones worst, but no intensity was compared with a measurement; none of those tests used our PAW files with 4f in the core."}, "notes": ["By symmetry, the optical modes are 12Ag + 12Bg, seen in Raman spectra alone; and 11Au + 10Bu, seen in infrared spectra alone.", "Only a few kinds of bond are examined in naming a mode's motion, so it may also stretch others.", "The lines are at their harmonic, transverse frequencies. Stability away from Γ wasn't calculated. Intensities are areas, averaged over directions and for a mole of the formula as it's written. A relative one has the largest as 100, and is null where symmetry forbids the line. Brackets give the direction of the field that is absorbed. Only the main shares of the kinetic energy are given.", "The remaining notes are on the crystal's structure and ground state.", "Tb is calculated as trivalent, with its 4f electrons held in the core, so their moment and levels are left out. Its PAW file is pslibrary's, regenerated with an added f projector that was set by agreement with VASP.", "r²SCAN puts Cu's and Ag's filled d levels too high, so such a compound's gap is typically 0.6 to 1.1 eV too narrow, and can close."], "caution": "The crystal's structure or ground state is in some doubt; see the notes after the results.", "structure": {"cell": {"a": 6.382, "b": 7.006, "c": 6.731, "beta": 97.46}, "sites": [["Tb", "4e", 0.1932, 0.0492, 0.3019], ["Cu", "4e", 0.4174, 0.6574, 0.4459], ["S", "4e", 0.0762, 0.7266, 0.4975], ["S", "4e", 0.4108, 0.115, 0.7198]], "relaxed_in": "r²SCAN", "starting_structure": "a measured one from the Crystallography Open Database"}, "values": {"infrared_active_lines": 21, "strongest_line_cm-1": 191, "its_intensity_km_per_mol": 382, "total_intensity_km_per_mol": 1452, "highest_polar_longitudinal_frequency_cm-1": 329, "lines": [{"frequency_cm-1": 62, "symmetry": "Ag", "relative_intensity": null, "raman_active": true, "kinetic_energy": "Cu 91%"}, {"frequency_cm-1": 72, "symmetry": "Au (∥ b)", "relative_intensity": 0, "raman_active": false, "kinetic_energy": "Cu 52%, Tb 42%"}, {"frequency_cm-1": 74, "symmetry": "Bg", "relative_intensity": null, "raman_active": true, "kinetic_energy": "Tb 77%, Cu 18%"}, {"frequency_cm-1": 78, "symmetry": "Bg", "relative_intensity": null, "raman_active": true, "kinetic_energy": "Cu 85%"}, {"frequency_cm-1": 85, "symmetry": "Au (∥ b)", "relative_intensity": 0, "raman_active": false, "kinetic_energy": "Tb 73%, Cu 21%"}, {"frequency_cm-1": 85, "symmetry": "Bu (⊥ b)", "relative_intensity": 4, "raman_active": false, "kinetic_energy": "Cu 61%, Tb 28%"}, {"frequency_cm-1": 86, "symmetry": "Ag", "relative_intensity": null, "raman_active": true, "kinetic_energy": "Tb 95%"}, {"frequency_cm-1": 89, "symmetry": "Bu (⊥ b)", "relative_intensity": 2, "raman_active": false, "kinetic_energy": "Cu 80%, Tb 16%"}, {"frequency_cm-1": 94, "symmetry": "Ag", "relative_intensity": null, "raman_active": true, "kinetic_energy": "Tb 84%"}, {"frequency_cm-1": 97, "symmetry": "Au (∥ b)", "relative_intensity": 0, "raman_active": false, "kinetic_energy": "Tb 72%, Cu 26%"}, {"frequency_cm-1": 99, "symmetry": "Bg", "relative_intensity": null, "raman_active": true, "kinetic_energy": "Tb 93%"}, {"frequency_cm-1": 107, "symmetry": "Ag", "relative_intensity": null, "raman_active": true, "kinetic_energy": "Cu 65%, Tb 22%"}, {"frequency_cm-1": 111, "symmetry": "Bg", "relative_intensity": null, "raman_active": true, "kinetic_energy": "Cu 67%, Tb 21%"}, {"frequency_cm-1": 112, "symmetry": "Au (∥ b)", "relative_intensity": 0, "raman_active": false, "kinetic_energy": "Cu 80%"}, {"frequency_cm-1": 116, "symmetry": "Bu (⊥ b)", "relative_intensity": 17, "raman_active": false, "kinetic_energy": "Cu 54%, Tb 34%"}, {"frequency_cm-1": 120, "symmetry": "Au (∥ b)", "relative_intensity": 4, "raman_active": false, "kinetic_energy": "Cu 68%, Tb 19%"}, {"frequency_cm-1": 129, "symmetry": "Ag", "relative_intensity": null, "raman_active": true, "kinetic_energy": "Tb 66%, Cu 25%"}, {"frequency_cm-1": 133, "symmetry": "Bg", "relative_intensity": null, "raman_active": true, "kinetic_energy": "Tb 82%"}, {"frequency_cm-1": 150, "symmetry": "Ag", "relative_intensity": null, "raman_active": true, "kinetic_energy": "Cu 66%, Tb 19%, S 15%"}, {"frequency_cm-1": 154, "symmetry": "Bu (⊥ b)", "relative_intensity": 7, "raman_active": false, "kinetic_energy": "Tb 79%, Cu 17%"}, {"frequency_cm-1": 160, "symmetry": "Bg", "relative_intensity": null, "raman_active": true, "kinetic_energy": "Cu 83%"}, {"frequency_cm-1": 175, "symmetry": "Bu (⊥ b)", "relative_intensity": 71, "raman_active": false, "kinetic_energy": "S 75%, Cu 15%", "motion": "stretches Cu–S"}, {"frequency_cm-1": 191, "symmetry": "Au (∥ b)", "relative_intensity": 100, "raman_active": false, "kinetic_energy": "S 80%"}, {"frequency_cm-1": 207, "symmetry": "Ag", "relative_intensity": null, "raman_active": true, "kinetic_energy": "S 98%"}, {"frequency_cm-1": 209, "symmetry": "Bu (⊥ b)", "relative_intensity": 4, "raman_active": false, "kinetic_energy": "S 98%"}, {"frequency_cm-1": 217, "symmetry": "Ag", "relative_intensity": null, "raman_active": true, "kinetic_energy": "S 93%", "motion": "stretches Cu–S"}, {"frequency_cm-1": 227, "symmetry": "Bu (⊥ b)", "relative_intensity": 65, "raman_active": false, "kinetic_energy": "S 83%"}, {"frequency_cm-1": 228, "symmetry": "Au (∥ b)", "relative_intensity": 30, "raman_active": false, "kinetic_energy": "S 92%"}, {"frequency_cm-1": 231, "symmetry": "Bu (⊥ b)", "relative_intensity": 55, "raman_active": false, "kinetic_energy": "S 80%"}, {"frequency_cm-1": 236, "symmetry": "Ag", "relative_intensity": null, "raman_active": true, "kinetic_energy": "S 89%"}, {"frequency_cm-1": 247, "symmetry": "Bg", "relative_intensity": null, "raman_active": true, "kinetic_energy": "S 91%", "motion": "stretches Cu–S"}, {"frequency_cm-1": 253, "symmetry": "Au (∥ b)", "relative_intensity": 8, "raman_active": false, "kinetic_energy": "S 93%", "motion": "stretches Cu–S"}, {"frequency_cm-1": 259, "symmetry": "Au (∥ b)", "relative_intensity": 0, "raman_active": false, "kinetic_energy": "S 92%", "motion": "stretches Cu–S"}, {"frequency_cm-1": 259, "symmetry": "Bg", "relative_intensity": null, "raman_active": true, "kinetic_energy": "S 89%"}, {"frequency_cm-1": 259, "symmetry": "Ag", "relative_intensity": null, "raman_active": true, "kinetic_energy": "S 84%", "motion": "stretches Cu–S"}, {"frequency_cm-1": 277, "symmetry": "Ag", "relative_intensity": null, "raman_active": true, "kinetic_energy": "S 94%"}, {"frequency_cm-1": 284, "symmetry": "Au (∥ b)", "relative_intensity": 0, "raman_active": false, "kinetic_energy": "S 90%", "motion": "stretches Cu–S"}, {"frequency_cm-1": 288, "symmetry": "Bg", "relative_intensity": null, "raman_active": true, "kinetic_energy": "S 92%", "motion": "stretches Cu–S"}, {"frequency_cm-1": 294, "symmetry": "Bg", "relative_intensity": null, "raman_active": true, "kinetic_energy": "S 96%", "motion": "stretches Cu–S"}, {"frequency_cm-1": 298, "symmetry": "Bu (⊥ b)", "relative_intensity": 5, "raman_active": false, "kinetic_energy": "S 93%", "motion": "stretches Cu–S"}, {"frequency_cm-1": 302, "symmetry": "Bg", "relative_intensity": null, "raman_active": true, "kinetic_energy": "S 97%"}, {"frequency_cm-1": 305, "symmetry": "Ag", "relative_intensity": null, "raman_active": true, "kinetic_energy": "S 94%", "motion": "stretches Cu–S"}, {"frequency_cm-1": 311, "symmetry": "Bg", "relative_intensity": null, "raman_active": true, "kinetic_energy": "S 96%", "motion": "stretches Cu–S"}, {"frequency_cm-1": 315, "symmetry": "Au (∥ b)", "relative_intensity": 0, "raman_active": false, "kinetic_energy": "S 97%"}, {"frequency_cm-1": 322, "symmetry": "Bu (⊥ b)", "relative_intensity": 6, "raman_active": false, "kinetic_energy": "S 96%", "motion": "stretches Cu–S"}]}, "ground_state": {"method": "r²SCAN", "program": "our DFT code", "energy_above_hull_meV_per_atom": 0, "magnetic_order_without_4f_moments": "none"}, "notes_on_the_results": {"notes": ["The Born charges, as means over directions and each element's atoms, are 4.19 for Tb, 0.66 for Cu and −2.43 for S. A line's dipole needn't follow from the mean Born charges, since their principal values run from 0.40 to 1.07 for Cu and from −2.87 to −1.72 for S.", "The remaining notes are on the crystal's structure and ground state.", "Learned potentials relaxed some other structures of this formula and put them higher, and DFT didn't calculate them, so one may still be lower."]}, "run_times": {"this_property": ["Our DFT code, r²SCAN DFPT Γ-point phonons, permittivity and Born charges with their ground state (16 atoms, 90 k-points, 384-point k-mesh for the field's response in a reduced basis): 18 min on 16 vCPUs (AMD EPYC)."]}}